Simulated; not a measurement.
{"subject": "A step of wet etching: the Si–O bond of Si(CH₃)₃–OSi(OH)₃, attacked in water by HF with HCl, with 3 further water molecules", "context": "The cluster is a free molecule that stands for one site of a silylated oxide or low-k film, with no lattice to hold it. The etchant is met in HF–HCl cleans. Clusters and etchants are crossed systematically, so this needn't be a workable etch, and one step's rate isn't a film's etch rate.", "cluster_smiles": "C[Si:1](C)(C)[O:2][Si](O)(O)O", "etchant_smiles": "[FH:3].Cl", "numbered_atoms": "1 is the centre, 2 leaves it, and 3 or an atom like it attacks. Protons on N, O, S and halogens are free to move, so the names are of the starting forms.", "total_charge": 0, "method": {"search": "A learned potential (OrbMol-v2), with a correction for the solvent that we fitted to DFT, searched at random for the complexes, intermediates and saddles, with protons passing directly or by way of the other molecules. It kept only paths on which the named etchant breaks the named bond, though a water may bind the centre too, and which leave the cluster's other bonds whole. So an attack by another of the molecules, on another bond or on a capping group may be faster. Most of that search ran on a quicker network that we taught to copy the potential, which then refined the lowest. All structures are closed shells, so no path by way of radicals, or of the solid's own electrons and holes, was searched.", "structures_and_vibrations": "B3LYP-D4 in PySCF, in a C-PCM continuum of water with SMD's radii (but at least 2 Å for metals), then converged the lowest candidates, followed each saddle downhill to both its ends by relaxations in short steps, and gave the vibrations, by differences of its forces. Its basis is def2-SVP on H to F, and def2-TZVP on heavier atoms without the main groups' f functions, with diffuse functions on N, chalcogens and halogens. Every structure, vibration and energy here is from DFT or beyond. ", "energies": "Final energies are single points by PySCF, in the def2-TZVPD basis with density fitting, in SMD's continuum of water at 25 °C, with SMD18's radii for Br and I and at least 2 Å for each metal. Elements past Kr have def2's scalar-relativistic core potentials, and there is no other relativity, no spin–orbit coupling and no counterpoise correction. The second continuum is C-PCM, with 1.2 times the van der Waals radii (1.32 Å for H, and at least 2.4 Å for metals) and no surface tensions. The values in a vacuum are on the same structures. There most ions with two or more negative charges don't bind their last electrons, which only the basis holds in. CCSD(T) is a composite estimate of its basis limit in a vacuum, with ωB97M-V's solvation energy added: Hartree–Fock in quadruple zeta, MP2's correlation extrapolated from triple and quadruple zeta (both by PySCF), and Psi4's DLPNO-CCSD(T) less its local MP2 in triple zeta, with its normal cut-offs, but for a tight one on pairs and looser ones on triples. The bases are jun-cc-pV(n+d)Z for H, B to F and Al to Cl, cc-pwCVnZ for the d block, and aug-cc-pwCVnZ less its highest diffuse shell for the heavier p block, with core potentials from Cu on. The d block's outer cores and the heavier p block's d shells are correlated, and other cores are frozen. On 14 small reactions of ours, the local approximation was 0.014 eV (0.6% of their mean size) from canonical CCSD(T) on average, and at most 0.04 eV (3%), and bound every complex a little too weakly.", "charges_and_bond_orders": "Charges, Wiberg's bond orders (both in intrinsic atomic orbitals) and frontier levels are ωB97M-V's in SMD. Atoms are numbered by their lines in that point's own structure, and angles are in degrees.", "free_energies": "A free energy adds to each method's energy the zero-point and thermal terms of a rigid rotor and harmonic oscillator, with Grimme's free-rotor entropy for soft modes, at 1 mol/L. Each state is the lowest arrangement that was found for it, with no symmetry number or entropy of conformers, so values are for one bond. Changes of conformer and of hydrogen bonds, the moves of protons away from an intermediate's centre or within the reactants' and products' complexes, and a metal's uptake of water are all taken to be fast.", "barriers_and_rates": "The barrier is the largest rise in free energy along the path, from the separate reactants, their complex, or any intermediate that is reached before that rise's top. B3LYP-D4, with estimated thermal terms, judges which minima off the path are so reached. But where such a minimum seemed deep enough to raise the barrier, and its way in lay within about 30 kJ/mol of that top, ωB97M-V at 25 °C settles it for all methods. Every method's barrier is along the path that is lowest by ωB97M-V, which needn't be its own lowest. Rates are Eyring's, with no tunnelling or recrossing. The continuum is that of pure water at 25 °C at every temperature, which is a rough stand-in for a hot or concentrated bath, and its own entropy is counted in the energy. Bringing molecules together costs a gas's entropy here, so a barrier from the separate reactants probably grows too fast with temperature, by roughly 15 kJ/mol in 100 K, and these rates give no reliable activation energy."}, "known_errors": "These calculations missed their check against measurements, in every method. On 31 measured rates of molecules in water, ωB97M-V's barriers are 13 kJ/mol (17%) off on average, which is over a hundredfold in rate. It orders 49 of 53 clearly different pairs of molecules' rates rightly, but its differences are about as far off as the measured ones are large. Against 19 etch rates of Si, Ge and their compounds, each taken as one site's barrier, it's 27 kJ/mol (30%) off, and orders only 16 of 21 clear pairs rightly, so it doesn't predict selectivities. Its 22 activation energies are 30 kJ/mol (51%) too low on average. No molecule tested an oxidation, fluoride's attack on Si, or any bond of Si or Ge but Si–O, and nothing tested HfO₂, ZrO₂, a low-k film or any III–V compound but AlN. For Si–O bonds, ωB97M-V's barriers are 13 kJ/mol (19%) too high on average for four methylsiloxanes with H₃O⁺ and OH⁻, but 30 (30%) too low against six etch rates of silica. In our own tests, three new searches in place of the one, with an earlier and less thorough way of following them up, moved 102 barriers by 4 kJ/mol (6%) on average, 13 of them by over 10, and by at most 26. Converging and vibrating the structures again in a triple-zeta basis on every atom moved 21 smaller cases' barriers by 1.2 kJ/mol (1.4%) on average, and by at most 4. The forces leave out the grid's response. Adding it, on a finer grid, moved 34 structures' free energies by 0.3 kJ/mol on average (0.4% of a typical barrier), and by at most 3.", "separate_reactants": {"about": "The zero of every level is the cluster alone at 1 mol/L, and the etchant together with its waters at 1 mol/L, each in the continuum. That leaves out the coming together of Cl⁻, H₃O⁺ and HF from a dilute bath, whose free energy is +45 kJ/mol by ωB97M-V at 1 mol/L, from three waters round each.", "cluster": {"centre": "Si2", "centre's_charge": 1.6, "centre's_neighbours": [{"atoms": "Si2–O5", "group": "O(Si), which leaves", "length_ang": 1.676, "bond_order": 0.69, "charge": -1.01, "hydrogen_bonds_accepted": 0}, {"atoms": "Si2–C1", "group": "CH₃", "length_ang": 1.861, "bond_order": 0.84, "charge": -0.91, "angle_from_the_leaving_atom": 106}, {"atoms": "Si2–C3", "group": "CH₃", "length_ang": 1.864, "bond_order": 0.83, "charge": -0.92, "angle_from_the_leaving_atom": 108}, {"atoms": "Si2–C4", "group": "CH₃", "length_ang": 1.864, "bond_order": 0.83, "charge": -0.92, "angle_from_the_leaving_atom": 108}], "highest_filled_eV": -10.325, "lowest_empty_eV": 0.655, "imaginary_modes_counted_as_real_per_cm": ["32i"]}, "etchant_with_its_waters": {"molecules": "Cl⁻ + HF + H₃O⁺ + 2 H₂O", "highest_filled_eV": -9.801, "imaginary_modes_counted_as_real_per_cm": ["38i"]}}, "mechanism": "direct: no adduct of the new group was found to lie on the path", "lowest_path_found": [{"point": "the reactants' complex", "molecules": "Si₂C₃H₁₂O₄ + HF + Cl⁻ + H₃O⁺ + 2 H₂O", "free_energy_at_25_C_kJ_per_mol": {"ωB97M-V": 13.0, "PBE0-D3(BJ)": 9.2, "r²SCAN-D4": 9.1, "LC-ωPBE-D3(BJ)": 14.9, "ωB97M-V in C-PCM": 18.7}, "energy_without_thermal_terms_by_ωB97M-V_kJ_per_mol": -61.5, "centre": "Si2", "centre's_charge": 1.58, "centre's_neighbours": [{"atoms": "Si2–O5", "group": "O(Si), which leaves", "length_ang": 1.699, "bond_order": 0.66, "charge": -0.99, "hydrogen_bonds_accepted": 1}, {"atoms": "Si2–C1", "group": "CH₃", "length_ang": 1.859, "bond_order": 0.85, "charge": -0.91, "angle_from_the_leaving_atom": 106}, {"atoms": "Si2–C3", "group": "CH₃", "length_ang": 1.86, "bond_order": 0.84, "charge": -0.91, "angle_from_the_leaving_atom": 108}, {"atoms": "Si2–C4", "group": "CH₃", "length_ang": 1.862, "bond_order": 0.84, "charge": -0.91, "angle_from_the_leaving_atom": 108}]}, {"point": "saddle 1", "what": "Between the two ends of its descents, Si2–F10 forms, Si2–O5 breaks, H27 moves from O14 to O5 and H32 moves from F10 to O12.", "unstable_mode_per_cm": "267i", "that_mode_mostly_changes": ["F10–H32", "O12–H32", "Si2–F10"], "free_energy_at_25_C_kJ_per_mol": {"ωB97M-V": 87.3, "PBE0-D3(BJ)": 98.1, "r²SCAN-D4": 94.9, "LC-ωPBE-D3(BJ)": 95.3, "ωB97M-V in C-PCM": 91.1}, "energy_without_thermal_terms_by_ωB97M-V_kJ_per_mol": 19.1, "centre": "Si2", "centre's_charge": 1.52, "centre's_neighbours": [{"atoms": "Si2–O5", "group": "OH(Si), which leaves", "length_ang": 1.945, "bond_order": 0.38, "charge": -0.86, "hydrogen_bonds_accepted": 0}, {"atoms": "Si2–C1", "group": "CH₃", "length_ang": 1.87, "bond_order": 0.87, "charge": -0.88, "angle_from_the_leaving_atom": 93}, {"atoms": "Si2–C3", "group": "CH₃", "length_ang": 1.86, "bond_order": 0.87, "charge": -0.89, "angle_from_the_leaving_atom": 95}, {"atoms": "Si2–C4", "group": "CH₃", "length_ang": 1.868, "bond_order": 0.87, "charge": -0.89, "angle_from_the_leaving_atom": 92}, {"atoms": "Si2–F10", "group": "F", "length_ang": 2.137, "bond_order": 0.23, "charge": -0.58, "hydrogen_bonds_accepted": 1, "angle_from_the_leaving_atom": 174}], "other_changing_bonds": [{"atoms": "O5–H27", "length_ang": 1.044, "bond_order": 0.61}, {"atoms": "F10–H32", "length_ang": 1.184, "bond_order": 0.37}, {"atoms": "O12–H32", "length_ang": 1.171, "bond_order": 0.46}, {"atoms": "O14–H27", "length_ang": 1.488, "bond_order": 0.21}]}, {"point": "the products' complex", "molecules": "SiC₃H₉F + SiH₄O₄ + Cl⁻ + H₃O⁺ + 2 H₂O", "free_energy_at_25_C_kJ_per_mol": {"ωB97M-V": 7.5, "PBE0-D3(BJ)": 9.6, "r²SCAN-D4": 7.5, "LC-ωPBE-D3(BJ)": 16.9, "ωB97M-V in C-PCM": 13.4}, "energy_without_thermal_terms_by_ωB97M-V_kJ_per_mol": -68.7, "centre": "Si2", "centre's_charge": 1.64, "centre's_neighbours": [{"atoms": "Si2–O5", "group": "OH(Si), which leaves", "length_ang": 3.916, "bond_order": 0, "charge": -0.93, "hydrogen_bonds_accepted": 0}, {"atoms": "Si2–C1", "group": "CH₃", "length_ang": 1.854, "bond_order": 0.85, "charge": -0.91}, {"atoms": "Si2–C3", "group": "CH₃", "length_ang": 1.854, "bond_order": 0.85, "charge": -0.92}, {"atoms": "Si2–C4", "group": "CH₃", "length_ang": 1.854, "bond_order": 0.85, "charge": -0.92}, {"atoms": "Si2–F10", "group": "F", "length_ang": 1.677, "bond_order": 0.56, "charge": -0.56, "hydrogen_bonds_accepted": 2}]}], "barrier": {"at_25_C_kJ_per_mol": {"ωB97M-V": 87.3, "PBE0-D3(BJ)": 98.1, "r²SCAN-D4": 94.9, "LC-ωPBE-D3(BJ)": 95.3, "ωB97M-V in C-PCM": 91.1}, "range_over_the_methods_kJ_per_mol": 10.8, "that_range_as_percent_of_ωB97M-V's_barrier": 12, "by_ωB97M-V_it_runs": "from the separate reactants to saddle 1", "its_parts_by_ωB97M-V_kJ_per_mol": {"energy_in_a_vacuum": 32.7, "the_continuum": -13.5, "zero_point_energy": 11.5, "thermal_enthalpy": 0.0, "minus_T_times_entropy": 56.7}, "the_same_rise_by_the_structures'_B3LYP-D4_kJ_per_mol": 98.6}, "rates": [{"celsius": 25, "barrier_by_ωB97M-V_kJ_per_mol": 87.3, "log10_of_the_rate_per_second_with_1_mol_per_L_of_etchant_with_its_parts_together": {"ωB97M-V": -2.5, "PBE0-D3(BJ)": -4.4, "r²SCAN-D4": -3.8, "LC-ωPBE-D3(BJ)": -3.9, "ωB97M-V in C-PCM": -3.2}}, {"celsius": 80, "barrier_by_ωB97M-V_kJ_per_mol": 97.8, "log10_of_the_rate_per_second_with_1_mol_per_L_of_etchant_with_its_parts_together": {"ωB97M-V": -1.6, "PBE0-D3(BJ)": -3.2, "r²SCAN-D4": -2.7, "LC-ωPBE-D3(BJ)": -2.8, "ωB97M-V in C-PCM": -2.2}}], "net_reaction": {"about": "That bond's reaction with the neutral reagent, between separate molecules in the continuum with no explicit water, each at 1 mol/L but for water, which is pure. Against eight measured equilibria, ωB97M-V's net reactions are 28 kJ/mol (109%) too favourable for the four in which HF replaces a borate's OH, and 6 (47%) off on average for the rest. Against the NBS tables (Wagman et al., J. Phys. Chem. Ref. Data 11, Suppl. 2, 1982), ωB97M-V in SMD hydrates a lone HF 14 kJ/mol (43%) too weakly, and a water 4 kJ/mol (16%) too strongly, which by itself makes the side with HF too high.", "smiles": "C[Si](C)(C)O[Si](O)(O)O + F >> C[Si](C)(C)F + O[Si](O)(O)O", "free_energy_at_25_C_kJ_per_mol": {"ωB97M-V": -38.7, "PBE0-D3(BJ)": -36.5, "r²SCAN-D4": -41.7, "LC-ωPBE-D3(BJ)": -35.2, "CCSD(T)": -36.7, "ωB97M-V in C-PCM": -35.7}, "energy_without_thermal_terms_by_ωB97M-V_kJ_per_mol": -29.1}, "starts_in_the_search": 9525, "series": ["Si–OSi(OH)₃, with OH or CH₃ on the centre, in which what changes is the number of CH₃ groups on the centre", "Si(CH₃)₃–OSi(OH)₃ with each etchant"], "structures_ang": {"the separate cluster": ["C 0.528 1.488 2.069", "Si 0.647 0.422 0.548", "C 1.447 1.340 -0.864", "C 1.530 -1.180 0.903", "O -0.928 0.057 0.106", "Si -1.859 -0.747 -0.932", "O -2.754 -1.910 -0.203", "O -0.844 -1.360 -2.069", "O -3.027 0.198 -1.583", "H 0.018 0.955 2.888", "H -0.031 2.415 1.860", "H 1.535 1.771 2.421", "H 0.890 2.262 -1.099", "H 1.481 0.718 -1.773", "H 2.481 1.623 -0.605", "H 1.024 -1.739 1.708", "H 1.561 -1.822 0.007", "H 2.569 -0.990 1.221", "H -2.290 -2.606 0.285", "H -1.220 -1.874 -2.798", "H -2.757 0.979 -2.088"], "the reactants' complex": ["C 2.595 -0.512 1.449", "Si 1.650 -0.703 -0.141", "C 1.720 0.843 -1.172", "C 2.213 -2.189 -1.111", "O 0.032 -0.959 0.309", "Si -1.288 -1.690 -0.302", "O -1.599 -0.871 -1.702", "O -1.080 -3.286 -0.580", "O -2.526 -1.658 0.744", "F 0.234 2.712 1.766", "Cl -3.600 1.007 1.888", "O -0.533 0.602 2.566", "O -1.893 2.876 0.272", "O -1.566 1.844 -1.972", "H 2.253 0.368 2.016", "H 3.668 -0.380 1.234", "H 2.481 -1.402 2.088", "H 1.283 1.697 -0.633", "H 1.173 0.714 -2.120", "H 2.768 1.089 -1.414", "H 2.158 -3.109 -0.507", "H 1.601 -2.332 -2.018", "H 3.260 -2.054 -1.432", "H -2.305 -1.198 -2.282", "H -0.394 -3.576 -1.199", "H -2.898 -0.800 1.064", "H -0.316 -0.044 1.854", "H -2.510 2.265 0.792", "H -0.064 1.771 2.148", "H -1.516 0.690 2.531", "H -1.030 2.898 0.780", "H -1.723 2.432 -0.680", "H -1.538 0.859 -1.886", "H -0.710 2.097 -2.352"], "saddle 1": ["C 0.115 -0.072 -1.711", "Si -0.601 -1.033 -0.274", "C -2.456 -1.103 -0.150", "C 0.336 -2.183 0.861", "O -0.399 0.461 0.955", "Si 1.015 1.044 1.662", "O 1.348 0.183 3.003", "O 0.755 2.593 2.053", "O 2.259 0.920 0.642", "F -0.588 -2.664 -1.654", "Cl 3.625 -1.459 -0.774", "O 1.635 -3.215 -2.202", "O -0.465 4.239 0.260", "O -2.231 2.192 0.723", "H -0.387 -0.359 -2.646", "H 1.191 -0.272 -1.826", "H -0.017 1.009 -1.559", "H -2.841 -2.043 -0.570", "H -2.774 -1.035 0.902", "H -2.918 -0.268 -0.700", "H 1.425 -2.046 0.780", "H 0.112 -3.231 0.621", "H 0.040 -1.995 1.903", "H 0.651 0.043 3.662", "H -2.823 1.975 -0.015", "H 2.634 0.089 0.253", "H -1.171 1.158 0.863", "H 0.386 3.230 1.393", "H 1.783 -3.084 -3.155", "H 2.292 -2.610 -1.725", "H -0.066 4.305 -0.623", "H 0.527 -2.939 -1.944", "H -0.636 5.154 0.535", "H -1.755 3.015 0.459"], "the products' complex": ["C -2.710 -1.226 -0.747", "Si -1.800 -1.322 0.866", "C -2.919 -1.569 2.323", "C -0.360 -2.489 0.844", "O 0.751 -0.268 -1.912", "Si 0.297 1.264 -2.217", "O -0.191 1.988 -0.806", "O -0.885 1.252 -3.341", "O 1.454 2.213 -2.854", "F -1.128 0.199 1.087", "Cl 3.995 2.352 -1.003", "O 1.557 0.686 2.055", "O 1.672 2.867 0.843", "O 2.785 -0.427 -0.104", "H -3.454 -0.414 -0.734", "H -3.244 -2.175 -0.927", "H -2.021 -1.062 -1.589", "H -2.354 -1.526 3.269", "H -3.402 -2.558 2.259", "H -3.711 -0.803 2.352", "H 0.320 -2.264 0.008", "H -0.721 -3.525 0.725", "H 0.209 -2.433 1.786", "H -0.659 1.422 -0.160", "H -1.684 0.731 -3.174", "H 2.301 2.302 -2.354", "H 0.618 0.440 1.969", "H 3.368 -1.202 -0.111", "H 2.022 0.136 1.374", "H 1.647 1.981 1.437", "H 0.919 2.715 0.192", "H 2.513 2.797 0.285", "H 1.470 -0.420 -1.249", "H 3.342 0.335 -0.390"]}, "run_times": ["search by a learned potential (OrbMol-v2) plus a model of solvation (34 atoms): 967 s on 32 vCPUs (AMD EPYC).", "convergence of saddles, with the descents to their ends, by B3LYP-D4 in C-PCM water, in PySCF (34 atoms): 942 s on 16 vCPUs (AMD EPYC).", "relaxation of the lowest candidates by B3LYP-D4 in C-PCM water, in PySCF, 2 runs (34 atoms): 599 to 630 s each on 16 vCPUs (AMD EPYC).", "vibrations by B3LYP-D4 in C-PCM water, in PySCF, 3 runs (34 atoms): 907 to 1,139 s each on 32 vCPUs (AMD EPYC).", "search by a learned potential (OrbMol-v2) plus a model of solvation, 3 runs (13 to 21 atoms): 19 to 305 s each on 16 vCPUs (AMD EPYC, Intel Xeon).", "relaxation of the lowest candidates by B3LYP-D4 in C-PCM water, in PySCF (21 atoms): 327 s on 8 vCPUs (AMD EPYC).", "vibrations by B3LYP-D4 in C-PCM water, in PySCF (21 atoms): 338 s on 16 vCPUs (AMD EPYC).", "relaxation of the lowest candidates by B3LYP-D4 in C-PCM water, in PySCF, 4 runs (2 to 14 atoms): 12 to 258 s each on 4 vCPUs (AMD EPYC).", "vibrations by B3LYP-D4 in C-PCM water, in PySCF, 4 runs (2 to 14 atoms): 7 to 202 s each on 4 vCPUs (AMD EPYC).", "search by a learned potential (OrbMol-v2) plus a model of solvation, 2 runs (2 to 9 atoms): 11 to 208 s each on 4 vCPUs (AMD EPYC).", "def2-TZVPD single points in PySCF, in four functionals in SMD water, and in ωB97M-V also in C-PCM and a vacuum, 3 runs (34 atoms): 910 to 1,007 s each on 8 vCPUs (AMD EPYC, Intel Xeon).", "def2-TZVPD single points in PySCF, in four functionals in SMD water, and in ωB97M-V also in C-PCM and a vacuum, 5 runs (2 to 21 atoms): 11 to 441 s each on 4 vCPUs (AMD EPYC, Intel Xeon)."]}